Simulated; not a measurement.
{"material": "amorphous SiO₂/largely crystalline HfO₂ with an oxide layer of 75% Nb and 25% Al", "family": "dipole layers between amorphous silica and largely crystalline hafnia", "design": {"dopant": "Nb", "codopant": "Al", "share": 25}, "added_cations_1e14_per_cm2": {"Al": 1.81, "Nb": 5.44}, "method": "Learned potentials made this structure. NEP89 quenched the two films, and PET-MAD relaxed them, and then, with every mass set to 25 u, melted the middle of the stack at 5000 K, held it at 3200 K for 4.5 ps, cooled it to 1400 K in 9 ps and then to 100 K, and relaxed it. r²SCAN at 500 eV (PAW, Γ point, dipole correction) then relaxed it for up to 12 steps, towards 0.12 eV/Å. Atoms tagged 0 stayed where the potentials put them, and those tagged 2 moved as one body. The undoped stacks' and crystalline oxides' values were calculated beforehand in the DFT code, with the same PAW files. A threshold shift is the vacuum step of a blank, which is the same stack with a layer of HfO₂, less this stack's.", "check_against_measurements": "This method missed its check: for six elements, differences between mean shifts were 0.32 V off, where 0.25 was allowed and predicting no change gives 0.44. That supports a large change's direction, and not its size. The other quantities are unchecked. Measured with Al alone, in other stacks: +40 mV for each 10¹⁴/cm² (Suarez-Segovia et al., IEEE Electron Device Letters), and +0.12 V for 0.56 nm of its oxide (Zheng et al., IEEE Transactions on Electron Devices, 2022). No measured shift was compared for Nb.", "limits": "There is no silicon channel, gate metal or fixed charge, and the layer was put at the interface by hand. The potentials have no explicit long-range electrostatics. PET-MAD's energies favour large dipoles more than r²SCAN's do, so it probably exaggerates differences between layers. The slab's free faces can set its gap. The melt's height is fixed by an assumed volume for each oxide, which the added thickness mostly repeats.", "note": "This is one small glass. Its step scatters from glass to glass by 0.6 to 1.2 V, depending on the layer, so only the mean of many is a prediction. A state's shares are as the DFT code divides it among the atoms, and another division would give other shares.", "zero_of_the_shifts": "The blank only adds HfO₂ to HfO₂, which should shift nothing, yet its vacuum step lies 0.26 ± 0.05 V from that of the stack with no layer, for an unknown cause. So the zero of these shifts is unsure by about that much, and those from the blank were mostly more negative than the measured ones. This layer's mean shift is negative from the blank and positive from the stack with no layer, so the calculation doesn't show which way it moves a threshold.", "threshold_shift_of_all_cells_V": {"mean": -0.023, "standard_error": 0.067, "cells": 127, "mean_from_the_stack_with_no_layer": 0.238}, "r2SCAN": {"vacuum_step_hafnia_less_silica_eV": -1.391, "slab_gap_eV": 2.578, "highest_filled_state_shares": {"O": 0.94, "Si": 0.0, "Hf": 0.06, "Nb": 0.0, "Al": 0.0}, "lowest_empty_state_shares": {"O": 0.32, "Si": 0.0, "Hf": 0.02, "Nb": 0.66, "Al": 0.0}, "threshold_shift_V": -0.201, "largest_force_left_eV_per_angstrom": 0.421, "dopants": {"Al": {"effective_coordination_number": 3.65, "oxygen_bond_angstrom": 1.765, "share_of_its_oxygens_on_Si": 0.43, "share_of_its_oxygens_on_Hf": 0.57}, "Nb": {"effective_coordination_number": 4.14, "oxygen_bond_angstrom": 1.883, "share_of_its_oxygens_on_Si": 0.1, "share_of_its_oxygens_on_Hf": 0.67}}, "Si_O_Si_bridges": 45, "oxygens_on_one_Si": 6, "O_O_bonds": 0}, "structure_from_the_learned_potentials": {"cell_angstrom": [10.5, 10.5, 30.0], "elements": "O O O Si O O Si O O Si Si Si O O Si Si O Si O Si O Si Si Si O O Si O Si O O O Si Si O O Si O O Si O O Si O O O O O O O O O O Si O Si Si O O Si O O O O O O O O Si O O O O O O O Hf Hf Hf Hf Hf Hf O Hf O Hf O O O O Hf O Hf O O O Hf O O Hf O O O O O O Hf Hf O O O O Hf Hf O O O O O O O O O O Hf O O O O O Hf Hf Hf Hf O Hf O Hf O O O O O Hf O Nb O Nb Al O Al O O O O Nb Nb O O O O O O O O Nb O Nb O O", "tags": "10010000100000111011110111110010001010000100001011110011000110000111010121122221211111121222112222112211111121212121211121222121221122221212122111111111111111111111111111", "positions_angstrom": [[0.638, 7.587, 12.297], [1.394, 6.51, 7.679], [8.62, 4.161, 5.422], [0.483, 6.406, 11.22], [8.257, 10.079, 8.961], [5.277, 7.773, 5.894], [3.845, 8.242, 6.461], [9.301, 0.424, 6.86], [4.917, 8.405, 10.358], [4.896, 7.31, 9.172], [1.675, 0.043, 9.047], [8.517, 4.153, 8.55], [9.757, 8.275, 7.593], [2.667, 0.768, 8.01], [8.369, 9.985, 10.573], [6.994, 2.225, 11.309], [5.658, 2.276, 12.229], [6.628, 7.547, 6.747], [4.34, 5.932, 9.849], [2.588, 0.195, 12.155], [4.035, 2.199, 10.158], [7.355, 7.65, 12.253], [4.367, 3.67, 6.464], [4.556, 8.306, 11.938], [9.847, 9.997, 11.175], [9.891, 5.336, 11.791], [8.366, 4.914, 11.45], [9.691, 10.285, 17.083], [2.022, 5.938, 6.296], [6.277, 7.185, 8.314], [7.808, 8.501, 10.978], [3.202, 4.806, 6.33], [3.911, 0.792, 7.0], [8.727, 9.536, 7.511], [6.532, 2.599, 9.781], [3.847, 7.892, 8.065], [7.794, 7.056, 14.903], [3.892, 2.138, 6.042], [4.679, 3.568, 8.054], [0.535, 7.675, 8.4], [0.061, 2.708, 6.59], [8.002, 3.384, 11.87], [7.195, 4.681, 6.092], [7.486, 8.92, 6.68], [1.434, 8.998, 8.643], [0.747, 5.16, 5.58], [8.321, 7.834, 13.553], [3.81, 9.864, 6.219], [0.017, 7.058, 9.807], [7.567, 0.719, 11.263], [5.941, 8.249, 12.732], [3.086, 1.698, 12.504], [7.202, 4.192, 7.63], [10.064, 4.243, 6.241], [7.307, 6.041, 11.985], [3.479, 5.633, 11.211], [5.148, 2.332, 8.982], [7.341, 6.294, 6.031], [0.371, 0.977, 8.846], [4.157, 2.624, 11.724], [2.163, 0.064, 10.588], [2.702, 7.331, 5.707], [9.688, 4.899, 7.693], [8.979, 2.593, 8.666], [5.714, 4.137, 5.614], [1.889, 5.634, 10.964], [3.886, 4.218, 11.872], [8.232, 4.984, 9.857], [9.943, 1.676, 7.715], [3.84, 6.858, 12.239], [5.21, 1.019, 7.996], [3.763, 9.601, 12.42], [10.018, 0.874, 24.578], [1.397, 4.935, 18.604], [9.991, 9.629, 20.93], [1.269, 3.267, 22.562], [3.021, 4.685, 23.044], [1.269, 2.022, 24.15], [8.274, 7.267, 24.153], [9.951, 5.734, 19.354], [6.521, 4.686, 23.043], [8.406, 3.026, 20.375], [5.22, 6.691, 19.488], [8.456, 8.213, 20.558], [4.746, 9.722, 18.929], [2.963, 0.402, 19.079], [6.619, 4.425, 20.68], [8.28, 8.516, 22.571], [9.78, 4.487, 20.927], [1.27, 5.795, 22.763], [10.022, 9.931, 23.056], [1.272, 8.516, 22.57], [3.384, 5.657, 19.085], [2.811, 7.626, 17.74], [10.025, 8.563, 24.533], [3.02, 8.565, 24.526], [8.27, 2.02, 24.148], [3.018, 3.317, 24.518], [4.453, 9.076, 15.585], [8.553, 4.452, 16.628], [10.019, 3.316, 24.524], [4.769, 0.546, 22.76], [8.95, 4.083, 18.654], [4.901, 4.324, 14.9], [6.497, 9.314, 20.832], [0.754, 8.428, 15.842], [4.62, 8.37, 20.467], [5.2, 3.455, 16.796], [4.772, 5.799, 22.755], [2.92, 10.465, 16.973], [6.518, 3.316, 24.514], [3.384, 4.617, 20.808], [3.018, 9.933, 23.052], [6.617, 0.288, 19.146], [3.025, 6.122, 24.572], [1.144, 1.764, 18.478], [8.272, 0.543, 22.764], [2.938, 7.019, 14.983], [8.216, 8.063, 16.111], [4.256, 5.652, 17.01], [3.02, 0.876, 24.574], [6.726, 4.895, 17.48], [1.268, 0.544, 22.765], [4.767, 3.273, 22.56], [6.52, 9.934, 23.052], [8.241, 1.523, 18.578], [6.522, 6.123, 24.571], [1.26, 9.887, 19.124], [8.276, 3.267, 22.562], [8.273, 5.796, 22.76], [9.951, 0.423, 19.227], [4.788, 3.063, 20.511], [4.768, 2.022, 24.144], [4.773, 7.269, 24.15], [10.021, 6.121, 24.576], [10.022, 4.682, 23.048], [8.276, 9.534, 19.068], [1.272, 7.268, 24.154], [3.326, 1.819, 20.305], [6.523, 8.565, 24.524], [3.025, 9.657, 20.883], [4.771, 8.521, 22.568], [6.518, 0.876, 24.572], [1.193, 8.376, 20.503], [8.341, 5.561, 14.987], [8.248, 0.967, 16.296], [6.481, 1.771, 20.478], [2.679, 8.508, 16.22], [0.241, 9.227, 12.378], [7.37, 2.74, 16.25], [6.529, 5.491, 19.19], [9.8, 1.711, 20.655], [7.971, 6.555, 19.505], [4.778, 4.091, 18.773], [4.884, 1.695, 15.376], [9.852, 8.208, 17.021], [4.816, 0.273, 16.413], [10.463, 7.84, 18.785], [2.825, 7.182, 20.331], [9.676, 6.181, 17.205], [1.372, 10.264, 13.117], [5.022, 1.57, 17.999], [8.491, 0.625, 14.636], [2.961, 3.266, 16.805], [6.171, 6.964, 14.991], [4.558, 6.072, 15.268], [6.717, 10.43, 16.904], [1.293, 3.313, 17.502], [10.322, 3.297, 16.346], [10.152, 7.05, 20.979]]}, "structure_after_r2SCAN": {"cell_angstrom": [10.5, 10.5, 30.0], "elements": "O O O Si O O Si O O Si Si Si O O Si Si O Si O Si O Si Si Si O O Si O Si O O O Si Si O O Si O O Si O O Si O O O O O O O O O O Si O Si Si O O Si O O O O O O O O Si O O O O O O O Hf Hf Hf Hf Hf Hf O Hf O Hf O O O O Hf O Hf O O O Hf O O Hf O O O O O O Hf Hf O O O O Hf Hf O O O O O O O O O O Hf O O O O O Hf Hf Hf Hf O Hf O Hf O O O O O Hf O Nb O Nb Al O Al O O O O Nb Nb O O O O O O O O Nb O Nb O O", "tags": "10010000100000111011110111110010001010000100001011110011000110000111010121122221211111121222112222112211111121212121211121222121221122221212122111111111111111111111111111", "positions_angstrom": [[0.707, 7.501, 12.249], [1.394, 6.51, 7.679], [8.62, 4.161, 5.422], [0.575, 6.337, 11.169], [8.257, 10.079, 8.961], [5.277, 7.773, 5.894], [3.845, 8.242, 6.461], [9.301, 0.424, 6.86], [4.988, 8.337, 10.429], [4.896, 7.31, 9.172], [1.675, 0.043, 9.047], [8.517, 4.153, 8.55], [9.757, 8.275, 7.593], [2.667, 0.768, 8.01], [8.409, 10.02, 10.561], [7.012, 2.256, 11.312], [5.668, 2.197, 12.224], [6.628, 7.547, 6.747], [4.405, 5.909, 9.85], [2.623, 0.095, 12.139], [4.038, 2.17, 10.151], [7.553, 7.756, 12.318], [4.367, 3.67, 6.464], [4.639, 8.217, 12.016], [9.898, 9.892, 11.093], [10.061, 5.176, 11.699], [8.496, 4.911, 11.452], [10.766, 11.257, 17.238], [2.022, 5.938, 6.296], [6.277, 7.185, 8.314], [7.679, 8.617, 10.99], [3.202, 4.806, 6.33], [3.911, 0.792, 7.0], [8.727, 9.536, 7.511], [6.528, 2.611, 9.788], [3.847, 7.892, 8.065], [8.752, 7.978, 14.969], [3.892, 2.138, 6.042], [4.679, 3.568, 8.054], [0.535, 7.675, 8.4], [0.061, 2.708, 6.59], [7.972, 3.441, 11.899], [7.195, 4.681, 6.092], [7.486, 8.92, 6.68], [1.434, 8.998, 8.643], [0.747, 5.16, 5.58], [8.716, 8.378, 13.345], [3.81, 9.864, 6.219], [0.031, 7.011, 9.79], [7.7, 0.799, 11.271], [6.044, 8.03, 12.912], [3.112, 1.612, 12.51], [7.202, 4.192, 7.63], [10.064, 4.243, 6.241], [7.688, 6.163, 12.139], [3.552, 5.587, 11.212], [5.148, 2.332, 8.982], [7.341, 6.294, 6.031], [0.371, 0.977, 8.846], [4.165, 2.558, 11.722], [2.236, 0.018, 10.562], [2.702, 7.331, 5.707], [9.688, 4.899, 7.693], [8.979, 2.593, 8.666], [5.714, 4.137, 5.614], [1.986, 5.606, 10.879], [3.926, 4.159, 11.872], [8.222, 4.982, 9.872], [9.943, 1.676, 7.715], [3.876, 6.806, 12.259], [5.21, 1.019, 7.996], [3.882, 9.568, 12.423], [11.113, 1.894, 24.765], [2.492, 6.002, 18.76], [11.063, 10.641, 21.092], [2.364, 4.288, 22.749], [4.116, 5.705, 23.231], [2.363, 3.042, 24.337], [9.369, 8.287, 24.34], [11.043, 6.767, 19.519], [7.616, 5.706, 23.23], [9.526, 4.05, 20.549], [6.311, 7.722, 19.687], [9.52, 9.234, 20.74], [5.85, 10.776, 19.133], [4.054, 1.417, 19.247], [7.724, 5.456, 20.885], [9.375, 9.536, 22.758], [10.869, 5.524, 21.1], [2.365, 6.815, 22.95], [11.116, 10.951, 23.243], [2.367, 9.537, 22.757], [4.479, 6.668, 19.295], [4.16, 8.762, 17.846], [11.119, 9.583, 24.72], [4.115, 9.585, 24.713], [9.365, 3.04, 24.335], [4.113, 4.338, 24.706], [5.504, 10.296, 15.549], [9.643, 5.429, 16.785], [11.114, 4.336, 24.711], [5.864, 1.567, 22.946], [10.142, 5.061, 18.801], [6.167, 5.386, 15.07], [7.593, 10.343, 21.019], [1.93, 9.422, 16.092], [5.712, 9.414, 20.644], [6.281, 4.502, 17.01], [5.867, 6.819, 22.942], [4.066, 11.526, 17.151], [7.612, 4.336, 24.701], [4.476, 5.636, 21.005], [4.113, 10.953, 23.239], [7.713, 1.318, 19.31], [4.12, 7.142, 24.759], [2.183, 2.794, 18.638], [9.367, 1.563, 22.951], [4.079, 8.05, 15.163], [9.664, 9.096, 15.694], [5.306, 6.586, 17.176], [4.114, 1.897, 24.762], [7.845, 5.876, 17.696], [2.362, 1.565, 22.952], [5.862, 4.293, 22.747], [7.614, 10.954, 23.239], [9.333, 2.526, 18.753], [7.616, 7.143, 24.758], [2.35, 10.919, 19.307], [9.37, 4.288, 22.749], [9.367, 6.816, 22.947], [11.039, 1.443, 19.4], [5.913, 4.08, 20.715], [5.863, 3.043, 24.331], [5.868, 8.289, 24.337], [11.115, 7.141, 24.763], [11.116, 5.702, 23.235], [9.353, 10.522, 19.219], [2.366, 8.288, 24.341], [4.45, 2.865, 20.414], [7.618, 9.585, 24.711], [4.12, 10.691, 21.066], [5.866, 9.541, 22.755], [7.612, 1.896, 24.759], [2.275, 9.402, 20.673], [9.239, 6.472, 15.118], [9.342, 1.927, 16.425], [7.584, 2.794, 20.66], [3.845, 9.592, 16.337], [0.181, 9.113, 12.367], [8.536, 3.719, 16.421], [7.598, 6.506, 19.393], [10.893, 2.724, 20.834], [9.055, 7.559, 19.689], [5.92, 5.142, 19.006], [5.989, 2.824, 15.516], [10.95, 9.203, 17.118], [5.931, 1.376, 16.51], [11.653, 8.821, 18.883], [3.906, 8.231, 20.45], [10.613, 7.253, 17.346], [1.385, 10.131, 13.041], [6.184, 2.63, 18.131], [9.452, 1.567, 14.766], [4.056, 4.269, 17.031], [7.236, 8.173, 15.518], [5.685, 7.092, 15.462], [7.799, 11.427, 17.062], [2.37, 4.36, 17.692], [11.464, 4.387, 16.477], [11.236, 8.085, 21.121]]}, "run_times": ["melt and quench of 2 cells with the learned potential PET-MAD, 64 runs (170 atoms): 2,141 to 6,332 s each on 4 vCPUs (AMD EPYC, Intel Xeon).", "r²SCAN relaxation, 128 runs (170 atoms): 119 to 1,205 s each on 16 vCPUs (AMD EPYC, Intel Xeon).", "HSE06 single point, 4 runs (170 atoms): 407 to 812 s each on 16 vCPUs (AMD EPYC)."]}